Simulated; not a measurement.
{"formula": "Ca2NbVO6", "space_group": "P2_1/c", "property": "altermagnetism and spin splitting", "method": {"name": "r²SCAN+U (U = 1 eV on V)", "program": "dft", "known_error": "Its classing of a given order agreed with a second analysis for all 137 antiferromagnets in our tests, so it is as sure as the calculated order and structure."}, "notes": ["These values belong to the calculated collinear order, which may well not be the real one, and another order would have others.", "The remaining notes are on the crystal's structure and ground state.", "In our tests on oxides, the gap in r²SCAN with a U missed measured ones by 0.5 eV on average, and was about as often too wide as too narrow.", "r²SCAN+U can choose the wrong magnetic order, or give one to a crystal that really has none."], "structure": {"cell": {"a": 5.44, "b": 5.563, "c": 9.417, "beta": 125.25}, "sites": [["Ca", "4e", 0.2631, 0.048, 0.751], ["Nb", "2a", 0, 0, 0], ["V", "2d", 0.5, 0, 0.5], ["O", "4e", 0.1634, 0.0255, 0.2507], ["O", "4e", 0.2477, 0.7129, 0.0479], ["O", "4e", 0.3393, 0.2073, 0.0446]], "relaxed_in": "r²SCAN+U (U = 1 eV on V)", "starting_structure": "a calculated one from the Alexandria database"}, "values": {"is_altermagnet": false, "largest_spin_moment_within_a_sphere_μB": 1.47, "best_other_order_less_best_altermagnet_meV_per_magnetic_atom": -8.6}, "ground_state": {"method": "r²SCAN+U", "program": "dft", "energy_above_hull_meV_per_atom": 0, "magnetic_order": "antiferromagnetic"}, "notes_on_the_results": {"notes": ["In the calculated order, spins are opposed in all of the V–V pairs at 5.44 Å and in half at 5.47 Å. The real crystal's pattern can be another.", "It isn't an altermagnet, since a translation takes one spin's atoms to the other's, which makes the two spins' bands the same at every k-point. Of the orders that were searched, the best altermagnet lies 8.6 meV per V higher. That compares the best order of each sort on the structure and k-points of the search's rougher runs, and so leaves out what each gains by relaxing."]}}